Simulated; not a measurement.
{"formula": "La4Bi2Sb", "space_group": "I-42d", "property": "Mössbauer parameters", "of": {"nucleus": "121Sb"}, "method": {"name": "r²SCAN+rVV10", "program": "dft", "known_error": "In our tests its isomer shifts missed 16 measured ones by 0.5 mm/s on average, and its quadrupole couplings missed 83 measured ones of various elements, three of them Sb's, by 10% in the median."}, "notes": ["The parameters are for atoms at rest. Velocities are for the γ ray of 37.13 keV. The coupling is eQVzz, for the ground level's tabulated quadrupole moment Q of −543 mb (Stone, IAEA, INDC(NDS)-0833, 2021).", "The hyperfine field rests on the calculated magnetic order, leaves out its orbital and dipolar parts, and isn't given as a value. At Sb in Pd₂MnSb it was 15% too large (Phys. Rev. C 13, OSTI 7362589).", "The isomer shift is against InSb, from the density at the nucleus by a straight line that is fitted to the measured shifts of 16 sites. In our tests that line put InSb itself at +0.47 mm/s, and not at zero. How well it ranks similar crystals hasn't been tested.", "Spin–orbit coupling is left out, which can move the gradients at and beside Bi and Sb. In our tests it moved some heavy elements' by next to nothing, and Bi's in Bi₂Se₃ by over half.", "The gradients are those of the magnetic state, whose order, uneven filling of the orbitals or slight distortion can give a site a gradient or an asymmetry that the structure's symmetry forbids."], "caution": "The crystal's structure or ground state is in some doubt; see the notes after the results.", "values": {"sites": {"Sb": {"isomer_shift_mm_per_s": 1.26, "quadrupole_coupling_mm_per_s": -3.37, "Vzz_1e21_V_per_m2": 7.7, "asymmetry": 0, "Vzz_axis": "along c", "contact_hyperfine_field_T": null}}}, "structure": {"cell": {"a": 9.79, "c": 9.819}, "sites": [["La", "16e", 0.0704, 0.183, 0.3009], ["Bi", "8d", 0.3787, 0.25, 0.125], ["Sb", "4a", 0, 0, 0]], "relaxed_in": "r²SCAN+rVV10", "starting_structure": "a calculated one from the Alexandria database"}, "ground_state": {"method": "r²SCAN+rVV10", "program": "dft", "energy_above_hull_meV_per_atom": 17, "magnetic_order": "ferromagnetic"}, "notes_on_the_results": {"notes": ["At Sb the calculation gives a contact hyperfine field of −4.7 T, counted as positive along the crystal's net spin moment.", "By Löwdin's projections, Sb's valence shell holds 1.52 s and 3.79 p electrons, of which the p orbital along the axis of Vzz holds 1.26 electrons, and the two across it 1.27 each on average. These counts move charge from anions to cations, so they compare only between sites with like neighbours, and to about 0.03 electron. In our tests an imbalance of under 0.2 electron followed the gradient poorly. In a few test crystals an s electron was worth about −19 mm/s of shift, and a p electron +1.", "The remaining notes are on the crystal's structure and ground state.", "DFT often gives a metal weak moments that the real one lacks, so this one's may not be real."]}, "run_times": {"this_property": ["r²SCAN+rVV10 single point with electric field gradients, 2 runs (14 atoms, spin-polarised): 99 s (192 k-points) and 2.6 min (8×8×8 k-mesh) on 16 vCPUs (AMD EPYC).", "r²SCAN+rVV10 single point (14 atoms, 192 k-points, spin-polarised): 1.9 min on 16 vCPUs (AMD EPYC).", "Together these used 99 vCPU-minutes."]}}